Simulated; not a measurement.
{"formula": "K5AtCl4", "space_group": "R-3m", "property": "refractive index and optical absorption", "method": {"name": "r²SCAN+rVV10 by independent particles, moved to HSE06's gap, without excitons, local fields, phonons or spin–orbit coupling", "program": "dft", "known_error": "In our tests on 54 crystals with direct gaps over 1.2 eV, it missed the refractive index measured below the gap by 3% on average, while Abbe numbers were about a quarter too high, and absorption near the edge was often only half the measured."}, "notes": ["If p, d or f levels of At form a band edge, spin–orbit coupling mixes them, which can shrink the spread between polarisations.", "The onsets rest on HSE06's gap, which is too narrow in such halides, and leave out excitons, which lower a real edge and so take back part of that error. In our tests on five, that gap lay from 1.5 eV under the measured edge of absorption to 0.3 above it.", "The remaining notes are on the crystal's structure and ground state.", "Nearly all the compounds of At from which the hull is built are copies of like elements' compounds, so a missing competing phase is likelier than usual.", "Spin–orbit coupling, left out unless a result names it, is strong in At. In our r²SCAN tests it raised four astatides' formation energies by 0.2 eV per At atom, lowered KAtF₄'s by as much, and narrowed the astatides' gaps by up to 0.9 eV.", "The gap in r²SCAN+rVV10 is typically 20 to 30% too narrow, by our tests.", "With spin–orbit coupling a gap in r²SCAN+rVV10 is usually too narrow, so it needn't be nearer the real one than the gap without."], "caution": "Some of these results are doubtful; see the notes after them.", "values": {"refractive_index_at_long_wavelengths": 1.63, "electronic_permittivity": 2.67, "refractive_index_at_589_nm": 1.66, "birefringence_at_long_wavelengths": 0.005, "birefringence_at_589_nm": 0.004, "abbe_number": 32, "onset_of_direct_absorption_at_1_per_μm_eV": 4.03, "onset_above_band_gap_eV": 0.16, "onset_of_direct_absorption_at_10_per_μm_eV": 5.91, "direct_absorption_at_589_nm_per_μm": 0, "efficiency_of_an_ideal_solar_cell_0.5_μm_thick_by_direct_absorption_percent": 0.1}, "structure": {"cell": {"a": 4.539, "c": 55.701}, "sites": [["K", "3a", 0, 0, 0], ["K", "6c", 0, 0, 0.2084], ["K", "6c", 0, 0, 0.3957], ["At", "3b", 0, 0, 0.5], ["Cl", "6c", 0, 0, 0.0936], ["Cl", "6c", 0, 0, 0.3022]], "relaxed_in": "r²SCAN+rVV10", "starting_structure": "a guess, made by putting other elements into another crystal's structure, with its cell estimated from like compounds, by learned potentials and a fit to DFT's volumes"}, "ground_state": {"method": "r²SCAN+rVV10", "program": "dft", "energy_above_hull_meV_per_atom": 16, "magnetic_order": "none"}, "notes_on_the_results": {"notes": ["Every transition is moved up by 0.49 eV, which makes the least direct gap 3.86 eV, as in HSE06. That is also its band gap.", "The transition across r²SCAN+rVV10's least direct gap, at Γ, is allowed: its Kane energy 2|p|²/m is 1.13 eV, as a mean over polarisations (1.7 across c and 0.00 along c). That is summed over the 2 transitions within about 0.03 eV of the lowest.", "Some polarisation reaches 1 per μm at 3.94 eV, and at 5.27 eV all of them do, a spread of 1.33 eV. By axis, it is first reached at 3.94 eV across c and 5.27 eV along c. In between, the strongest absorption falls back to 1.8 per μm, at 4.24 eV.", "Up to 11 eV, the mean ε₂, smoothed by 0.1 eV, has peaks of 2.2 at 7.0 eV and 4.1 at 9.0 eV.", "Spin–orbit coupling, which is left out, narrows the least direct gap by 0.94 eV, and may move the onsets by as much. A solar cell's efficiency could be far from this one."]}, "run_times": {"this_property": ["HSE06 single point with band energies (10 atoms, 16 k-points, bands at 2 k-points): 9 s on 16 vCPUs (AMD EPYC).", "r²SCAN+rVV10 single point with independent-particle optics, 2 runs (10 atoms, 64 k-points): 21 s (1 k-point for the optics, 24 empty bands) and 1.9 min (58 empty bands, k·p interpolation between the k-points) on 4 vCPUs (AMD EPYC).", "Together these used 11 vCPU-minutes."]}}